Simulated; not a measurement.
{"formula": "AgAu2Sn8", "space_group": "C2/m", "property": "Bader charges", "method": {"name": "r²SCAN, with Bader's analysis of the density", "program": "our DFT code", "known_error": "In our tests on over 100 crystals, our DFT code's and VASP's mean charges of an element differed by 0.01 e in the median, and by about 0.3 e at most, in perchlorates, where our DFT code's match a calculation with all the electrons."}, "notes": ["Sites are numbered by element in the order of the structure's list, and are given only where an element's atoms differ by 0.05 e or more.", "A Bader charge is not an oxidation state: in a salt it's usually smaller, and in an alloy it also counts how the atoms share the space.", "Our own script averages the atoms' charges, and gives any maximum of the density on a bond between two like atoms of a non-metal or metalloid to those atoms.", "Electrons between the atoms, as in an electride, count as an atom's unless the density has a maximum there.", "The values leave out spin–orbit coupling.", "The remaining notes are on the crystal's structure and ground state.", "r²SCAN puts grey tin, the reference for Sn, about 0.1 eV per atom too far below white tin, the metal (against the real difference in Mehl et al., arXiv:2010.07168). So a metal's formation energy can be about 0.1 eV too high for each Sn atom, as our fit to measured intermetallics also finds, with a wide scatter. That changes its energy above the hull only where elemental Sn is a competing phase."], "structure": {"cell": {"a": 19.546, "b": 4.213, "c": 6.748, "beta": 97.66}, "sites": [["Ag", "2a", 0, 0, 0], ["Au", "4i", 0.3274, 0, 0.3366], ["Sn", "4i", 0.0918, 0, 0.4219], ["Sn", "4i", 0.1472, 0, 0.9749], ["Sn", "4i", 0.2757, 0, 0.7104], ["Sn", "4i", 0.467, 0, 0.2663]], "relaxed_in": "r²SCAN", "starting_structure": "a calculated one from the Alexandria database"}, "values": {"mean_charges_e": {"Ag": -0.33, "Au": -0.91, "Sn": 0.27}, "charges_of_unlike_sites_e": {"Sn1": 0.29, "Sn2": 0.24, "Sn3": 0.38, "Sn4": 0.16}, "mean_basin_volumes_Å3": {"Ag": 21.6, "Au": 25.0, "Sn": 25.5}}, "ground_state": {"method": "r²SCAN", "program": "our DFT code", "energy_above_hull_meV_per_atom": 135, "magnetic_order": "none"}, "run_times": {"this_property": ["Our DFT code, r²SCAN single point with Bader charges (11 atoms, 336 k-points): 18 s on 16 vCPUs (AMD EPYC)."]}}